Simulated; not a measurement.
{"formula": "Ag2HgSnTe3S", "space_group": "Cm", "property": "Seebeck coefficient against doping and temperature", "of": {"carriers": "holes"}, "method": {"name": "Boltzmann equation at a constant relaxation time, on r²SCAN's bands with spin–orbit coupling and without rVV10", "program": "The DFT code and BoltzTraP2 26.3.1", "known_error": "In our tests on six undoped semimetals at 300 K, it had the wrong sign in four, and missed the measured coefficients by 9 to 177 μV/K. In later tests with the DFT code on ScAs and WSi₂, whose bands overlap by over 1 eV, it had the right signs, and missed their small coefficients by up to 7 μV/K. In our tests on 18 doped crystals with gaps under 1 eV in r²SCAN, it missed 76 measured coefficients by 24 μV/K in the median, and nine in ten by under 100."}, "notes": ["BoltzTraP2 interpolated the bands from 460 k-points that symmetry leaves distinct, and misses further points near the edges by about 2 meV.", "The undoped values hang on the gap, and the coefficient above all on the assumption that electrons and holes have the same relaxation time.", "Each mass is that of one parabolic band with as many holes and the same conductivity or Seebeck coefficient. Those are of the holes alone, and count the undoped crystal's own among them.", "The values without an axis are for grains of all orientations side by side. In so low a symmetry the axes are the conductivity's principal ones, which are found anew at each doping and temperature.", "While one sign of carrier conducts, the coefficient depends on how the relaxation time changes with energy, and not on its length. The second set of values has scattering in proportion to the density of states, which in doped crystals missed measurements by more, nearly always falling short, and sometimes had the wrong sign.", "Doping only moves the Fermi level in the static crystal's bands, which is crude at 10²¹ per cm³. Phonon drag and polarons are left out, and whether the crystal can be so doped or so heated isn't calculated.", "The remaining notes are on the crystal's structure and ground state.", "The ground state's two gaps alone don't show whether spin–orbit coupling has inverted the bands.", "r²SCAN+rVV10 puts Cu's and Ag's filled d levels too high, so such a compound's gap is typically 0.6 to 1.1 eV too narrow, and can close."], "caution": "Some of these results are doubtful; see the notes after them.", "values": {"net_doping_per_cm3": [1e+18, 1e+19, 1e+20, 1e+21], "seebeck_coefficient_microvolt_per_K": {"300 K": [292, 206, 108, 61], "600 K": [-87, 175, 209, 103], "900 K": [-95, -29, 236, 133]}, "seebeck_coefficient_with_scattering_by_density_of_states_microvolt_per_K": {"300 K": [21, 106, 15, 15], "600 K": [-152, -103, 51, 35], "900 K": [-121, -126, -30, 48]}, "seebeck_coefficient_by_axis_microvolt_per_K": {"best conducting": {"300 K": [325, 197, 100, 64], "600 K": [7, 231, 202, 103], "900 K": [-20, 59, 248, 130]}, "second": {"300 K": [218, 242, 119, 64], "600 K": [-166, 139, 212, 113], "900 K": [-156, -106, 218, 148]}, "third": {"300 K": [264, 199, 116, 49], "600 K": [-136, 88, 226, 91], "900 K": [-129, -77, 228, 125]}}, "conductivity_over_relaxation_time_1e18_per_ohm_m_s": {"300 K": [0.081, 0.63, 4.3, 33], "600 K": [0.61, 0.66, 3.9, 31], "900 K": [2.1, 2.0, 3.8, 29]}, "conductivity_over_relaxation_time_by_axis_1e18_per_ohm_m_s": {"best conducting": {"300 K": [0.15, 1.2, 7.3, 55], "600 K": [0.75, 1.0, 6.6, 51], "900 K": [2.5, 2.4, 6.1, 47]}, "second": {"300 K": [0.05, 0.36, 3.2, 23], "600 K": [0.55, 0.5, 2.9, 22], "900 K": [2.0, 1.7, 2.8, 21]}, "third": {"300 K": [0.045, 0.35, 2.2, 22], "600 K": [0.54, 0.45, 2.3, 21], "900 K": [1.9, 1.7, 2.5, 20]}}, "undoped_seebeck_coefficient_microvolt_per_K": {"300 K": -141, "600 K": -117, "900 K": -102}, "undoped_seebeck_coefficient_with_scattering_by_density_of_states_microvolt_per_K": {"300 K": -248, "600 K": -149, "900 K": -120}, "undoped_seebeck_coefficient_by_axis_microvolt_per_K": {"best conducting": {"300 K": -11, "600 K": -31, "900 K": -28}, "second": {"300 K": -238, "600 K": -185, "900 K": -160}, "third": {"300 K": -230, "600 K": -161, "900 K": -134}}, "undoped_conductivity_over_relaxation_time_1e18_per_ohm_m_s": {"300 K": 0.053, "600 K": 0.65, "900 K": 2.2}, "undoped_conductivity_over_relaxation_time_by_axis_1e18_per_ohm_m_s": {"best conducting": {"300 K": 0.067, "600 K": 0.77, "900 K": 2.5}, "second": {"300 K": 0.049, "600 K": 0.6, "900 K": 2.0}, "third": {"300 K": 0.043, "600 K": 0.58, "900 K": 2.0}}, "undoped_carriers_of_each_sign_per_cm3": {"300 K": 2e+17, "600 K": 3.4e+18, "900 K": 1.4e+19}, "fermi_level_below_the_valence_band_top_eV": {"300 K": [-0.05, 0.02, 0.12, 0.3], "600 K": [-0.11, -0.05, 0.08, 0.29], "900 K": [-0.14, -0.12, 0.02, 0.26]}, "conductivity_mass_in_electron_masses": {"300 K": [0.4, 0.44, 0.66, 0.85], "600 K": [0.61, 0.62, 0.72, 0.9], "900 K": [0.76, 0.77, 0.81, 0.97]}, "seebeck_mass_in_electron_masses": {"300 K": [0.43, 0.47, 0.85, 2.1], "600 K": [0.84, 0.87, 1.1, 1.9], "900 K": [1.3, 1.3, 1.4, 1.7]}, "highest_power_factor_over_relaxation_time_1e10_W_per_m_K2_s": {"300 K": 12, "600 K": 33, "900 K": 52}, "doping_at_that_power_factor_per_cm3": {"300 K": 1e+21, "600 K": 8e+20, "900 K": 9e+20}, "seebeck_coefficient_at_that_power_factor_microvolt_per_K": {"300 K": 62, "600 K": 112, "900 K": 142}, "with_a_coefficient_of_at_least_100_microvolt_per_K": {"highest_power_factor_over_relaxation_time_1e10_W_per_m_K2_s": {"300 K": 6.1}, "doping_at_that_power_factor_per_cm3": {"300 K": 2e+20}, "seebeck_coefficient_at_that_power_factor_microvolt_per_K": {"300 K": 100}}, "gap_of_these_bands_eV": 0.14}, "structure": {"cell": {"a": 8.739, "b": 8.94, "c": 7.628, "beta": 124.69}, "sites": [["Ag", "4b", 0, 0.219, 0], ["Hg", "2a", 0.5279, 0, 0.4713], ["Sn", "2a", 0.0243, 0, 0.4622], ["Te", "2a", 0.6351, 0, 0.1879], ["Te", "4b", 0.1214, 0.2446, 0.7298], ["S", "2a", 0.1451, 0, 0.2423]], "relaxed_in": "r²SCAN+rVV10", "starting_structure": "a calculated one from the Open Quantum Materials Database"}, "ground_state": {"method": "r²SCAN+rVV10", "program": "dft", "energy_above_hull_meV_per_atom": 46, "magnetic_order": "none"}, "notes_on_the_results": {"notes": ["The undoped crystal's own electrons and holes change the coefficient by 10 μV/K or more up to 10¹⁸ per cm³ at 300 K, up to 10¹⁹ at 600 K and up to 10²⁰ at 900 K, and the second set's often at heavier doping and lower temperature too. Those values, of which some even have their sign reversed, hang on the gap, and on giving electrons and holes the same relaxation time. r²SCAN usually makes a gap too narrow. HSE06 gives these bands a gap of 0.43 eV.", "The bands have a gap of 0.14 eV, against a gap of 0.23 eV without spin–orbit coupling. A narrow gap or an overlap can change much with the method, and these results with it.", "Within 0.3 eV of their top, the valence bands have maxima at a point near k = (0, 0.06, 0) (2 valleys, in one spin–orbit branch), at the zone-boundary point k = (1, 0, −0.5) (one valley, 0.18 eV lower) and at a point near k = (0.06, 0, 0) (one valley, in one spin–orbit branch, 0.20 eV lower). Here k is in the reciprocal axes of the conventional cell. Valleys with a barrier of under 15 meV between them count as one. Where the coupling parts the spins, a valley that is named for a point may lie beside it.", "The highest power factor is sought among the dopings of 10¹⁷ to 10²¹ per cm³ that give the coefficient the carriers' own sign, and leave the Fermi level within 0.5 eV of the gap. At 300 K its coefficient is under 100 μV/K in size, so the carriers' own conduction of heat would leave a poor thermoelectric."]}, "run_times": {"this_property": ["r²SCAN single point, 2 runs (8 atoms): 10 s (36 k-points) and 34 s (144 k-points) on 4 vCPUs (Intel Xeon).", "r²SCAN single point with band energies (8 atoms, 100 k-points, bands at 147 k-points): 38 s on 16 vCPUs (Intel Xeon).", "r²SCAN single point with band energies, 3 runs (8 atoms, 100 k-points): from 17 s (bands at 15 k-points) to 20 s (bands at 20 k-points) on 4 vCPUs, summing to 56 s.", "r²SCAN+SOC single point with band energies, 2 runs (8 atoms, 75 k-points): 1.9 min (bands at 46 k-points) and 3.0 min (bands at 160 k-points) on 4 vCPUs.", "r²SCAN+SOC single point with band energies (8 atoms, 75 k-points, bands at 222 k-points): 93 s on 16 vCPUs (Intel Xeon).", "r²SCAN+SOC single point with band energies (8 atoms, 75 k-points, bands at 64 k-points): 4 s on one H100 GPU.", "BoltzTraP2, band interpolation and Boltzmann transport (8 atoms, 10 bands, 460 irreducible k-points): 14 s on 4 vCPUs (AMD EPYC).", "BoltzTraP2, band interpolation and search for valleys (8 atoms, 10 bands, 460 irreducible k-points): 11 s on 4 vCPUs (AMD EPYC).", "Together these used 63 vCPU-minutes and 4 s of an H100."]}}